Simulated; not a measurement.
{"formula": "TiVAs", "space_group": "Pnma", "property": "Bader charges", "method": {"name": "r²SCAN, with Bader's analysis of the density", "program": "our DFT code", "known_error": "In our tests on over 100 crystals, our DFT code's and VASP's mean charges of an element differed by 0.01 e in the median, and by about 0.3 e at most, in perchlorates, where our DFT code's match a calculation with all the electrons."}, "notes": ["A Bader charge is not an oxidation state: in a salt it's usually smaller, and in an alloy it also counts how the atoms share the space.", "Our own script averages the atoms' charges, and gives any maximum of the density on a bond between two like atoms of a non-metal or metalloid to those atoms.", "Electrons between the atoms, as in an electride, count as an atom's unless the density has a maximum there."], "values": {"mean_charges_e": {"Ti": 1.23, "V": 0.53, "As": -1.76}, "mean_basin_volumes_Å3": {"Ti": 11.0, "V": 12.2, "As": 20.9}}, "structure": {"cell": {"a": 6.502, "b": 3.437, "c": 7.889}, "sites": [["Ti", "4c", 0.0522, 0.25, 0.1671], ["V", "4c", 0.1289, 0.25, 0.5583], ["As", "4c", 0.2467, 0.25, 0.8596]], "relaxed_in": "r²SCAN", "starting_structure": "a calculated one from the Open Quantum Materials Database"}, "ground_state": {"method": "r²SCAN", "program": "our DFT code", "energy_above_hull_meV_per_atom": 0, "magnetic_order": "none"}, "run_times": {"this_property": ["Our DFT code, r²SCAN single point with Bader charges (12 atoms, 540 k-points): 13 s on 16 vCPUs (AMD EPYC)."]}}